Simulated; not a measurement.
{"formula": "BiCrAsO6", "space_group": "C2", "property": "magnetic ground state among collinear orders", "method": {"name": "r²SCAN+U (U = 1 eV on Cr)", "program": "dft", "known_error": "On oxides and halides with a U in our tests, it told rightly whether a magnet has a net moment or is an antiferromagnet in 158 of 184, missed measured ordered moments by 0.3 μB on average, and gave an order to 10 of 11 that really have none. Its competing phases and elements may have used one too. Put on one zero, their energies agreed within 0.13 meV per atom in nine of ten, but about one magnetic run in fifty ended in another state."}, "notes": ["The moments are spins alone, and a site's is that within a sphere whose radius is about 0.4 of its atom's shortest bond.", "A label such as O3 counts that element's sites, in the structure's order.", "The values with spin–orbit coupling rest on a further run, with no atom moved and the spins started along c. All the others leave it out.", "The ground state's two gaps alone don't show whether spin–orbit coupling has inverted the bands."], "caution": "Some of these results are doubtful; see the notes after them.", "values": {"magnetic_order": "antiferromagnetic", "kind_of_order_is_decided_in_this_method": true, "net_moment_μB_per_formula_unit": 0.0, "site_moments_μB": {"Cr": [1.69, -1.69], "O3": [0.07, -0.07]}, "with_spin_orbit": {"sizes_of_spin_moments_μB": {"Cr": 1.69}}, "without_it_on_the_same_k_points": {"sizes_of_spin_moments_μB": {"Cr": 1.69}}, "list_of_orders": [{"order": "the ground state's order (spins opposed in half of the Cr–Cr pairs at 4.95 Å and none at 4.97 Å)", "energy_meV_per_magnetic_atom": -1.2}, {"order": "spins opposed in half of the Cr–Cr pairs at 4.95 Å and half at 4.97 Å", "energy_meV_per_magnetic_atom": -0.9}, {"order": "parallel spins", "energy_meV_per_magnetic_atom": 0}, {"order": "spins opposed in half of the Cr–Cr pairs at 4.95 Å and all at 4.97 Å", "energy_meV_per_magnetic_atom": 0.5}, {"order": "spins opposed in all of the Cr–Cr pairs at 4.95 Å and all at 4.97 Å", "energy_meV_per_magnetic_atom": 2.4}]}, "structure": {"cell": {"a": 5.029, "b": 8.532, "c": 4.974, "beta": 91.23}, "sites": [["Bi", "2a", 0, 0, 0], ["Cr", "2b", 0, 0.6654, 0.5], ["As", "2b", 0, 0.3236, 0.5], ["O", "4c", 0.1253, 0.4847, 0.705], ["O", "4c", 0.1793, 0.1814, 0.7114], ["O", "4c", 0.2002, 0.7993, 0.7089]], "relaxed_in": "r²SCAN+U (U = 1 eV on Cr)", "starting_structure": "a calculated one from the Alexandria database"}, "ground_state": {"method": "r²SCAN+U", "program": "dft", "energy_above_hull_meV_per_atom": 42}, "notes_on_the_results": {"notes": ["By their coarse meshes of k-points, the list's energies can be several meV off.", "Spins are opposed in half of the Cr–Cr pairs at 4.95 Å and in none at 4.97 Å. The spins form alternating (110) layers, 4.3 Å apart.", "This is the lowest state found from eight collinear starts. The list's distances and energies, per Cr, are from rougher runs with fewer k-points, on the structure relaxed from parallel spins. With the two compared states relaxed and with the full k-points, this state lies 1.2 meV per Cr below parallel spins. The list leaves out further states, from +2.5 up.", "The electrons with a U may settle in several states, and this is the lowest that a search found in this cell.", "In our tests on oxides of tetravalent or pentavalent Cr, so narrow a gap in r²SCAN with a U was typically a quarter of HSE06's. So it may be several times too narrow, though the only one that we could set against measurement was too wide."]}}